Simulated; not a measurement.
{"formula": "GaPu3S6", "space_group": "Cmc2_1", "property": "magnetic ground state among collinear orders", "method": {"name": "r²SCAN", "program": "dft", "known_error": "On compounds of Ce, Yb and the actinides in our tests, it told rightly whether a magnet has a net moment or is an antiferromagnet in 29 of 41, and gave moments to 30 of 43 that have no magnetic order."}, "notes": ["The moments are spins alone, and a site's is that within a sphere whose radius is about 0.4 of its atom's shortest bond.", "A label such as Pu1 counts that element's sites, in the structure's order.", "The values with spin–orbit coupling rest on a further run, with no atom moved and the spins started along c. All the others leave it out. A small change in an actinide's spin doesn't show that the coupling matters little.", "A partly filled 5f shell has several states in r²SCAN, and a calculation can end in one that is up to 0.1 eV per atom above the lowest, with another gap and another ranking of the magnetic orders.", "The moments on plutonium are the spins alone, without the orbital moment, which opposes the spin and is usually as large or larger. The real moments on plutonium, and their order, may be quite different, or they may vanish. With five 5f electrons plutonium's real moment is about 1 μB at most, and with six it is zero, so a larger spin here doesn't mean a larger real moment.", "r²SCAN puts the filled 5f levels of plutonium too high and the empty ones too low, so the real gap may be much wider than r²SCAN's."], "caution": "Some of these results are doubtful; see the notes after them.", "structure": {"cell": {"a": 10.848, "b": 13.625, "c": 6.572}, "sites": [["Ga", "4a", 0, 0.1955, 0], ["Pu", "4a", 0, 0.3938, 0.3881], ["Pu", "8b", 0.1863, 0.101, 0.453], ["S", "4a", 0, 0.0403, 0.1365], ["S", "4a", 0, 0.2139, 0.6568], ["S", "8b", 0.16, 0.4775, 0.6705], ["S", "8b", 0.1635, 0.2632, 0.1684]], "relaxed_in": "r²SCAN", "starting_structure": "a calculated one from the Alexandria database"}, "values": {"magnetic_order": "ferromagnetic", "kind_of_order_is_decided_in_this_method": true, "net_moment_μB_per_formula_unit": 15.0, "magnetisation_T": 0.72, "site_moments_μB": {"Pu1": 4.73, "Pu2": 4.71, "S1": -0.04, "S2": -0.04, "S3": -0.09, "S4": -0.05}, "with_spin_orbit": {"sizes_of_spin_moments_μB": {"Pu": 4.54}, "net_spin_moment_μB_per_formula_unit": 14.54}, "without_it_on_the_same_k_points": {"sizes_of_spin_moments_μB": {"Pu": 4.72}, "net_spin_moment_μB_per_formula_unit": 15.0}}, "ground_state": {"method": "r²SCAN", "program": "dft", "energy_above_hull_meV_per_atom": 0}, "notes_on_the_results": {"notes": ["By their coarse meshes of k-points, the list's energies can be several meV off.", "The pairs that S bridges at over 140° are Pu–S–Pu at 5.40 Å (140°) and 5.89 Å (153°).", "This is the lowest state found from 11 collinear starts. The list's distances and energies, per Pu, are from rougher runs with fewer k-points, on the structure relaxed from parallel spins. With the full k-points, and relaxed only where that promised a gain, the best other state lies 5.7 meV per Pu higher. The list leaves out further states, from +14.1 up."]}}